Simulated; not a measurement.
{"fragment": "CH3CNCH", "formula": "C3H4N", "face": "IrAl(110)", "about": "Part of a network of reactions for the thermal atomic layer deposition of IrAl on itself. The slab was cut from the crystal at rev-vdW-DF2's lattice (a = 3.006 Å), and is 6.5 Å thick, with its lowest 50% of atoms held and Al and Ir outermost. In rev-vdW-DF2 it had the lowest surface energy, by only 1 to 3%, of 8 endings of 5 low-index faces that aren't polar, each in its smallest cell, at chemical potentials midway between those of the film's equilibria with its two neighbouring solids. In rev-vdW-DF2's tests of this slab with Cl, CO and an adatom, a finer k-mesh than the energies' moved an energy of adsorption by up to 0.04 eV (2.2%), a wider cell (where the site was the same) by 0.02 eV (1.0%), and more held layers by 0.08 eV (4.1%), where the percentages are of those energies' mean size.", "method": "Plane-wave PAW DFT. rev-vdW-DF2 made the structures and vibrations, from starts that learned potentials proposed, and r²SCAN+rVV10, optB88-vdW and RPBE are single points on those structures. optB88-vdW is close kin to rev-vdW-DF2, so their agreement shows little, and RPBE has no dispersion, so it binds large fragments too weakly. A star marks what is adsorbed. Each fragment is alone in its cell on a clean face, where a film that grows is crowded and rough. Energies are electronic, with no zero-point energy unless they say so. The slab is Al32Ir32, with its lowest 32 atoms held, in a cell of 1.02 nm² by 22.5 Å, with a dipole correction. Its k-mesh is 2×2 shifted for structures and 3×3 for energies, which are extrapolated from a Gaussian smearing of 0.2 eV. Each energy had a search for lower electronic states. rev-vdW-DF2's also tested for a magnet, and the other methods have spin only where it found one. Free molecules and solids were relaxed in rev-vdW-DF2 too, in cells and meshes of their own, and each method has one cutoff for them and the slab. Atoms count as bonded within 1.22 times the sum of their covalent radii plus 0.1 Å, and hollows of different stacking aren't told apart. Wavenumbers are with the slab held still, so by the reduced mass the stretch of a bond to one of its atoms is too low, by up to about half where that atom is much the lighter.", "search": "The learned potential PET-MAD relaxed 112 starts, which were made by docking it at random sites. It then tried 64 changes to the lowest. Another learned potential relaxed 144 more starts. DFT relaxed 2 of the proposed structures.", "known_errors": ["Against 9 binding energies of H, O and small molecules on Ru, Rh and Ir, derived from measurements, the mean absolute error was 0.33 eV (29% of the mean size) in rev-vdW-DF2, 0.49 (43%) in r²SCAN+rVV10, 0.33 (29%) in optB88-vdW and 0.29 (25%) in RPBE. In rev-vdW-DF2, all of them were too strong. RPBE's error is mostly that of NH₃ and two alkanes, which it binds too weakly or not at all. In rev-vdW-DF2, 7 differences between them of over 0.2 eV (0.61 on average) were 25% off, and 100% had the right sign. So rev-vdW-DF2 missed our pass mark (0.2 eV and 25%, with differences under 50% off and 85% right in sign). Trends between faces are barely tested. No measured case had a halogen, a precursor or a large ligand, or was on Mo or a compound.", "A random 75 early fragments were searched again, about three times as hard and from another seed. In rev-vdW-DF2 that found a state over 0.1 eV lower (3% of a mean formation energy) in 6 of them, by at most 0.8 eV. The larger ones among them had had about 50 to 65 starts on PET-MAD, where later ones have 112."], "first_starts_that_became_something_else_on_PET-MAD": {"CH3CNC* + H*": 3}, "formation_energy_eV": {"reaction": "3 CH4(g) + NH3(g) → CH3CNCH* + 5.5 H2(g)", "rev-vdW-DF2": 3.3, "r²SCAN+rVV10": 3.66, "optB88-vdW": 3.3, "RPBE": 4.45, "range": "1.15 eV, 31% of their mean size (0.36 eV without RPBE)", "signs": "agree"}, "in_rev-vdW-DF2": {"bonded": "C to 1 Ir (×2)", "bonds_to_the_slab_Å": {"C1–Ir(s)": [1.99], "C4–Ir(s)": [2.02]}, "own_bonds_Å": {"C1–H2": 1.1, "C1–N3": 1.32, "N3–C4": 1.34, "C4–C5": 1.51, "C5–H6": 1.1, "C5–H7": 1.1, "C5–H8": 1.11}, "bader_charge_e": -0.31, "bader_charges_e": {"C1": 0.38, "H2": 0.05, "N3": -1.18, "C4": 0.35, "C5": 0.01, "H6": 0.01, "H7": 0.04, "H8": 0.03}, "work_function_eV": {"clean": 5.22, "with_it": 5.03}, "d_band_centre_of_the_bonded_atoms_when_clean_eV": -1.69, "largest_move_of_a_slab_atom_Å": 0.18, "wavenumbers_cm-1": "52 84 99 167 293 315 428 503 553 651 800 932 949 1070 1193 1275 1321 1345 1403 1409 2909 2974 2984 3031", "poses_and_their_eV_above_it_on_the_structures_mesh": [["C to 1 Ir (×2)", 0.0], ["C to 1 Al and 1 Ir; C to 1 Ir", 0.37]], "structure_Å": "C1 0.00 0.00 1.88; H2 -0.51 -0.71 2.55; N3 0.67 0.94 2.53; C4 1.37 1.91 1.93; C5 2.07 2.81 2.91; H6 2.45 3.73 2.45; H7 1.41 3.03 3.76; H8 2.94 2.25 3.32; Ir(s) -0.18 -0.25 -0.09; Ir(s) 1.52 2.15 -0.07"}, "run_times": ["a search for a fragment's poses with the learned potential PET-MAD (72 atoms): 335 s on 16 vCPUs (AMD EPYC).", "relaxations with a learned potential, and not DFT (72 atoms): 14 s on one shared H100.", "rev-vdW-DF2 relaxation of a slab, 3 runs (64 to 72 atoms): 18 to 265 s each on 16 vCPUs (AMD EPYC, Intel Xeon).", "rev-vdW-DF2 single point on a slab, with a search for lower electronic states, 3 runs (64 to 72 atoms): 18 to 583 s each on 16 vCPUs (AMD EPYC, Intel Xeon).", "r²SCAN+rVV10 single point on a slab, with a search for lower electronic states, 2 runs (64 to 72 atoms): 67 to 273 s each on 16 vCPUs (AMD EPYC, Intel Xeon).", "optB88-vdW single point on a slab, with a search for lower electronic states, 2 runs (64 to 72 atoms): 24 to 106 s each on 16 vCPUs (AMD EPYC, Intel Xeon).", "RPBE single point on a slab, with a search for lower electronic states, 2 runs (64 to 72 atoms): 18 to 25 s each on 16 vCPUs (AMD EPYC).", "rev-vdW-DF2 force constants of an adsorbate by finite differences in the DFT code, 2 runs (72 atoms): 212 to 616 s each on 16 vCPUs (AMD EPYC, Intel Xeon)."]}